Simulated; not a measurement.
{"reaction": "[Ta(OEt)5]2 → 2 Ta(OEt)5", "what": "Splitting the dimer of pentaethoxotantalum, in the gas", "ligands": {"OEt": "ethoxo"}, "about": "Each species is calculated as one uncharged molecule in vacuum, in its lowest form found, whatever its form in a real solid, liquid or vapour. Molecules are chosen to fill series, and some have never been made.", "series": ["Splitting the dimer of M(OEt)5, in the gas", "Splitting the dimer of TaZ5, in the gas"], "method": {"program": "The DFT code, in Gaussian basis sets, with all electrons and scalar relativity (X2C).", "structures": "Shapes, conformers and spins were searched with the learned potential OrbMol-v2. The lowest few of each spin were then relaxed in PBE0-D3(BJ), which also gave the harmonic vibrations. That used x2c-TZVPPall on C and H, and the energies' basis on other atoms.", "energies": "Single points on those structures, each with a search for lower electronic states, in x2c-TZVPPall (quadruple zeta from K on) with added diffuse functions, and with no counterpoise correction. Open shells are unrestricted, and so is a singlet where that lowers it. Each species has the spin that is lowest in ωB97M-V, which is the main method. ωB97M(2) is a double hybrid.", "thermal_terms": "An ideal gas at 1 bar, of rigid rotors with PBE0-D3(BJ)'s unscaled harmonic vibrations. The entropy of modes under about 100 cm⁻¹ is damped by Grimme's formula. Only one conformer counts, so entropies and free energies of floppy molecules are rough. All the methods share these terms, and the spin–orbit shift.", "charges_and_bond_orders": "Intrinsic charges and spin populations come from the DFT code's own form of intrinsic atomic orbitals, and bond orders are Wiberg–Mayer indices in similar orbitals.", "spin_orbit_coupling": "Its shift is that of self-consistent two-component PBE0, in a triple-zeta basis with spin–orbit core potentials on heavy atoms. A light degenerate radical has its first-order lowering instead, and a free F, Cl or Br atom has its hydride's shift plus that lowering (an atom's from the DFT code's built-in PBE atom)."}, "check_against_measurements": "This reaction counts as unchecked, as the check had too few cases like it. On 20 measured enthalpies of splitting dimers (halides of Li, Na, K, Al, Ga, In, Sn and Fe, and Al2Me6), ωB97M-V is off by a mean of 5 kJ/mol (3.1%), and passes the marks that were set beforehand.", "check_of_the_search": "Of 139 random reactions that were searched again, with 2.5 times the effort and other random starts, 0 of 263 species and 2 of 32 saddles came out over 4 kJ/mol lower. The largest fall in a barrier was 41 kJ/mol (13%). The reaction enthalpies moved by a mean of 0.1 kJ/mol (0.04%). That leaves out 1 whose repeat hadn't ended.", "products_less_reactants": {"enthalpy_at_298_K_kJ_per_mol": {"ωB97M-V": 175.7, "PBE0-D3(BJ)": 152.0, "r²SCAN-D4": 150.1, "ωB97M(2)": 178.8}, "agreement": "The 4 values agree on its sign. They span 29 kJ/mol, or 16% of ωB97M-V's.", "its_parts_kJ_per_mol": {"ωB97M-V electronic energy": 183.0, "spin–orbit shift": -1.0, "PBE0-D3(BJ) zero-point energy": -7.5, "heating to 298 K": 1.1}, "PBE0-D3(BJ)_entropy_at_298_K_J_per_mol_K": 249, "ωB97M-V_Gibbs_energy_at_1_bar_kJ_per_mol": {"298 K": 102, "500 K": 52, "700 K": 4}, "D3(BJ)_dispersion's_part_of_PBE0's_value_kJ_per_mol": 73.7}, "ceilings_on_the_rate": {"method": "A rough ceiling, as no path was searched: the equilibrium constant, times the rate at which the two products would rejoin if every collision of hard spheres 5 Å across did so, and at most kT/h. A barrier to rejoining, a change of spin or the need to line up makes the real rate lower, perhaps by powers of ten. It's the forward rate alone, in the high-pressure limit, so a small molecule at a reactor's pressure can be far slower, and a surface far faster. The rates aren't checked against measurements, and an error of 10 kJ/mol changes one 8-fold at 300 °C. The methods share their entropies, whose error can be tenfold too, and isn't in the spread.", "200 °C": {"log10_of_the_rate_per_s": {"ωB97M-V": 2.7, "PBE0-D3(BJ)": 5.3, "r²SCAN-D4": 5.5, "ωB97M(2)": 2.3}, "spread_across_methods_in_powers_of_ten": 3.2, "in_ωB97M-V": {"set_by": "the products' parting", "ΔH_kJ_per_mol": 173, "log10_of_the_prefactor_of_exp(−ΔH/RT)_per_s": 21.8}}, "300 °C": {"log10_of_the_rate_per_s": {"ωB97M-V": 5.9, "PBE0-D3(BJ)": 8.1, "r²SCAN-D4": 8.3, "ωB97M(2)": 5.7}, "spread_across_methods_in_powers_of_ten": 2.6, "in_ωB97M-V": {"set_by": "the products' parting", "ΔH_kJ_per_mol": 172, "log10_of_the_prefactor_of_exp(−ΔH/RT)_per_s": 21.6}}, "400 °C": {"log10_of_the_rate_per_s": {"ωB97M-V": 8.2, "PBE0-D3(BJ)": 10.1, "r²SCAN-D4": 10.2, "ωB97M(2)": 8.0}, "spread_across_methods_in_powers_of_ten": 2.2, "in_ωB97M-V": {"set_by": "the products' parting", "ΔH_kJ_per_mol": 170, "log10_of_the_prefactor_of_exp(−ΔH/RT)_per_s": 21.4}}}, "species": [{"species": "[Ta(OEt)5]2", "name": "pentaethoxotantalum dimer", "formula": "C20H50O10Ta2", "spin": "singlet", "starts_relaxed": {"by the learned potential": 128, "by DFT, until clearly higher": 3}, "in_PBE0-D3(BJ)": {"bonds_to_the_centre": [{"ligand": "OEt", "count": 5, "distances_Å": {"Ta–O": 1.906}, "bond_order": 0.91, "relaxed_force_constant_N_per_m": 314, "ligand's_intrinsic_charge_e": -0.36}, {"ligand": "OEt", "count": 1, "binds": "bridging", "distances_Å": {"Ta–O": [2.113, 2.152]}, "sum_of_those_bonds'_orders": 0.87, "ligand's_intrinsic_charge_e": -0.4}, {"ligand": "OEt", "count": 1, "distances_Å": {"Ta–O": 1.894}, "bond_order": 0.96, "relaxed_force_constant_N_per_m": 367, "ligand's_intrinsic_charge_e": -0.34}, {"ligand": "OEt", "count": 2, "distances_Å": {"Ta–O": 1.918}, "bond_order": 0.88, "relaxed_force_constant_N_per_m": 302, "ligand's_intrinsic_charge_e": -0.38}, {"ligand": "OEt", "count": 1, "binds": "bridging", "distances_Å": {"Ta–O": [2.106, 2.126]}, "sum_of_those_bonds'_orders": 0.89, "ligand's_intrinsic_charge_e": -0.38}], "angles_degrees": {"O–Ta–O": [70, 86, 88, 91, 92, 93, 95, 105, 162, 174]}, "distance_between_the_centres_Å": 3.471, "bond_order_between_the_centres": 0.0, "centre's_charge_e": {"intrinsic": 1.82, "Bader": 3.07}, "dipole_moment_D": 0.93, "highest_filled_level_eV": -7.27, "orbital_gap_eV": 6.94, "zero_point_energy_kJ_per_mol": 1855.4, "entropy_at_298_K_J_per_mol_K": 1122, "strongest_harmonic_infrared_bands_[cm⁻¹,km/mol]": [[512, 374], [1152, 486], [1164, 438], [1186, 1179], [3127, 411]], "atoms_Å": "Ta 0.000 0.000 0.000; C -3.169 1.448 -2.491; C -2.807 0.514 -1.357; O -1.431 0.473 -1.166; H -2.823 2.461 -2.279; H -2.708 1.117 -3.423; H -4.252 1.476 -2.634; H -3.169 -0.499 -1.570; H -3.286 0.850 -0.427; C 3.166 -2.090 1.624; C 1.841 -1.554 2.119; O 1.308 -0.630 1.228; H 3.028 -2.607 0.674; H 3.879 -1.275 1.482; H 3.586 -2.794 2.346; H 1.130 -2.378 2.250; H 1.973 -1.073 3.096; C -2.048 -2.893 2.166; C -2.244 -2.045 0.933; O -1.016 -1.883 0.232; H -1.337 -2.422 2.847; H -1.672 -3.880 1.895; H -2.997 -3.016 2.693; H -2.616 -1.056 1.204; H -2.978 -2.502 0.263; C 0.470 3.697 -0.831; C 0.918 2.461 -1.576; O 1.091 1.383 -0.695; H 0.353 4.537 -1.520; H 1.200 3.973 -0.068; H -0.488 3.515 -0.339; H 1.870 2.643 -2.086; H 0.173 2.190 -2.334; C 0.141 2.122 3.101; C -0.773 0.953 2.809; O -0.982 0.804 1.432; H -0.277 3.045 2.695; H 0.273 2.246 4.179; H 1.120 1.959 2.647; H -1.747 1.104 3.288; H -0.344 0.033 3.223; Ta -0.379 -3.199 -1.292; C -3.425 -2.418 -4.160; C -1.987 -2.157 -3.770; O -1.745 -2.502 -2.444; H -3.666 -3.478 -4.054; H -4.107 -1.848 -3.527; H -3.599 -2.129 -5.199; H -1.748 -1.094 -3.904; H -1.306 -2.726 -4.417; C 2.353 -5.908 0.330; C 1.184 -5.035 0.732; O 0.963 -4.005 -0.177; H 2.160 -6.400 -0.625; H 3.263 -5.312 0.234; H 2.526 -6.680 1.083; H 0.271 -5.638 0.816; H 1.378 -4.598 1.721; C 1.916 -0.866 -3.429; C 2.030 -1.323 -1.996; O 0.743 -1.420 -1.396; H 1.440 0.115 -3.479; H 1.319 -1.572 -4.007; H 2.907 -0.792 -3.882; H 2.628 -0.621 -1.410; H 2.517 -2.300 -1.934; C -2.771 -6.111 -2.107; C -2.853 -5.012 -1.070; O -1.575 -4.569 -0.710; H -3.771 -6.462 -2.372; H -2.197 -6.957 -1.727; H -2.281 -5.742 -3.010; H -3.361 -5.376 -0.169; H -3.433 -4.170 -1.467; C 1.157 -6.067 -3.544; C 1.585 -4.660 -3.191; O 0.478 -3.875 -2.857; H 0.464 -6.058 -4.387; H 2.024 -6.674 -3.815; H 0.655 -6.536 -2.696; H 2.098 -4.197 -4.042; H 2.288 -4.682 -2.350"}}, {"species": "Ta(OEt)5", "name": "pentaethoxotantalum", "formula": "C10H25O5Ta", "spin": "singlet", "starts_relaxed": {"by the learned potential": 56, "by DFT, until clearly higher": 2}, "in_PBE0-D3(BJ)": {"bonds_to_the_centre": [{"ligand": "OEt", "count": 4, "distances_Å": {"Ta–O": 1.912}, "bond_order": 0.9, "relaxed_force_constant_N_per_m": 333, "ligand's_intrinsic_charge_e": -0.38}, {"ligand": "OEt", "count": 1, "distances_Å": {"Ta–O": 1.892}, "bond_order": 0.94, "relaxed_force_constant_N_per_m": 379, "ligand's_intrinsic_charge_e": -0.35}], "angles_degrees": {"O–Ta–O": [86, 87, 90, 91, 92, 95, 119, 122, 173]}, "centre's_charge_e": {"intrinsic": 1.83, "Bader": 3.01}, "dipole_moment_D": 1.16, "highest_filled_level_eV": -7.57, "orbital_gap_eV": 7.32, "zero_point_energy_kJ_per_mol": 924.0, "entropy_at_298_K_J_per_mol_K": 685, "strongest_harmonic_infrared_bands_[cm⁻¹,km/mol]": [[570, 363], [1106, 243], [1143, 671], [1175, 997], [3126, 249]], "atoms_Å": "Ta 0.000 0.000 0.000; C -3.461 -1.423 0.446; C -2.456 -1.678 -0.654; O -1.619 -0.565 -0.845; H -4.126 -2.281 0.567; H -2.953 -1.248 1.397; H -4.068 -0.545 0.217; H -1.851 -2.560 -0.418; H -2.972 -1.873 -1.600; C 1.082 -3.160 2.527; C -0.114 -2.308 2.164; O 0.096 -1.640 0.961; H 1.972 -2.538 2.639; H 1.277 -3.900 1.750; H 0.904 -3.684 3.469; H -0.306 -1.566 2.950; H -1.010 -2.937 2.079; C -1.713 2.417 2.397; C -0.246 2.201 2.104; O -0.003 0.878 1.699; H -2.312 2.247 1.500; H -2.056 1.730 3.172; H -1.891 3.440 2.739; H 0.352 2.391 3.002; H 0.091 2.895 1.326; C 1.859 -0.206 -3.310; C 2.291 0.387 -1.990; O 1.639 -0.241 -0.913; H 2.072 -1.276 -3.341; H 0.786 -0.065 -3.459; H 2.386 0.276 -4.136; H 3.368 0.259 -1.846; H 2.071 1.461 -1.967; C -0.738 3.084 -2.757; C -1.263 2.503 -1.462; O -0.311 1.687 -0.857; H -1.489 3.729 -3.219; H 0.160 3.677 -2.576; H -0.489 2.288 -3.460; H -2.167 1.909 -1.651; H -1.538 3.313 -0.775"}}], "notes_on_the_results": {"remarks": ["The dimer is bridged by 2 OEt."]}, "run_times": ["search over shapes, conformers and spins, with the learned potential OrbMol-v2, 2 runs (41 to 82 atoms): 903 to 10,014 s each on 4 vCPUs (AMD EPYC).", "PBE0-D3(BJ) relaxations and vibrations, in the DFT code (82 atoms): 338 s on one H200.", "single points in four functionals, with PBE0's charges and bond orders, in the DFT code (82 atoms): 79 s on one H200.", "PBE0-D3(BJ) relaxations and vibrations, in the DFT code (41 atoms): 757 s on 16 vCPUs (AMD EPYC).", "single points in four functionals, with PBE0's charges and bond orders, in the DFT code (41 atoms): 231 s on 16 vCPUs (AMD EPYC).", "PBE0 single points without and with spin–orbit coupling, in the DFT code (82 atoms): 67 s on 32 vCPUs (AMD EPYC).", "PBE0 single points without and with spin–orbit coupling, in the DFT code (41 atoms): 17 s on 16 vCPUs (AMD EPYC)."]}